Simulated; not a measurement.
{"case": "Sb in place of Si at the interface of MoSi₂(110) on Si(001)", "method": "The results below are calculated by density functional theory, and not measured. Each follows the name of its functional. The learned potential PET-MAD relaxed 263 starting structures. From its lowest and displacements of the best, r²SCAN in our DFT code (PAW, 500 eV, Gaussian smearing of 0.1 eV) relaxed 24 to 0.02 eV/Å on a shifted 3×2 k-mesh, and gave the listed sites' values on 6×4. The slab has a dipole correction. Its two ends are held, at the distance that PET-MAD's relaxation or else the clean cell gave, unless r²SCAN's stress across it was over 0.3 GPa and so reset that. HSE06, also in our DFT code, ran on the whole cell at r²SCAN's structures. Its value is its difference from r²SCAN on 3×2, added to r²SCAN's. Taking that on 2×1 instead moves the energies and shifts that are given by up to 0.09 eV. For 3 of HSE06's sites our DFT code warned that a state with a gap or unpaired electrons might lie lower, which wasn't pursued. Band edges are the bulk crystal's in the same functional, placed in the cell by the potential at its atoms. For the lower density, only each region's lowest site, and any undistorted rival of a distorted one, were relaxed again by r²SCAN in a wider cell, with spin where they had it and values on 2×3. The meshes leave a change of under about 0.03 eV between the densities unresolved. A site has spin only where a moment is given. Nothing has spin–orbit coupling.", "check_against_measurements": "This method failed its check against measurements: r²SCAN missed 14 segregation and partition energies at silicides and germanides by 0.46 eV (root mean square), against 0.28 eV for guessing zero, though nearly all of those rest on one study each and about half weren't at equilibrium. Its shifts at the lowest site missed 22 measured changes in the effective barrier, mostly at unknown densities of dopant, by 0.26 eV, against 0.29 eV for guessing no change, and had the right sign for only 11 of the 15 that were 0.1 eV or more. No measurement tested the segregation energy from the semiconductor's interior, which site is lowest, the barriers themselves, or any value in HSE06 or at the lower density.", "numerical_checks": "In 24 cases at contacts, r²SCAN single points in VASP came within 0.08 eV of our DFT code's for one segregation energy each and any shift, and a finer k-mesh moved those by up to 0.04 eV. A longer search found no lower site for that energy but for a form of Se in Si that only a dense sheet can take. A slab thinner by a fifth moved four dopants' energies at one contact by up to 0.07 eV from the semiconductor's interior and 0.13 eV from the metal's.", "limits": "This is one ordered interface at 0 K, with one dopant atom in each cell. It has no steps, dislocations, vacancies, clusters or second phases, which can dominate a real sample, and nothing tests whether so much of the dopant would dissolve.", "interface": "Calculated figures here are r²SCAN's, unless another method is named. MoSi₂ (C11b, space group I4/mmm, with a = 3.20 and c = 7.82 Å before straining) is laid with its (110) face on Si(001), and its [1 −1 1] direction along the semiconductor's [1 1 0]. The semiconductor has r²SCAN's own lattice, and the contact is strained to fit it, by +2.3% along that direction and −1.8% across it. This orientation was picked because it fits a small cell, and needn't be the one in which a real film grows. The Si ends in a plane of 6 Si, with 2 bonds between those atoms. The next plane has 2 Si, and the one over it 10 Si and 5 Mo. At the interface, 2 Si lie off the contact's own sites, and are counted with it. The bonds from the semiconductor to the contact, up to 1.2 times the sum of the covalent radii, are 8 Si–Si of 2.41 to 2.62 Å and 6 Si–Mo of 2.50 to 2.71 Å. The slab has 29 Å of the semiconductor under 15 Å of the contact. The contact's far face is held on the strained crystal's sites, and is bare. Hydrogen closes every bond of the semiconductor's far face. The learned potential PET-MAD searched over where each crystal ends and how the two lie, with single atoms of Mo and Si added or removed, and r²SCAN relaxed 10 of its lowest structures. The lowest of those was taken. Short anneals with that potential then found no lower arrangement of the same atoms, and in r²SCAN another is only 0.15 eV higher. The search may have missed a lower structure, and kept only abrupt ones, so any mixing or further reaction of the two crystals is left out. The structure wasn't compared with a measured one.", "definitions": "The segregation energy is that of the cell with Sb on the lowest site found at the interface, less that with it on the lowest found in one side's interior, both in place of Si. It is negative where the dopant prefers the interface, which reaches from about 3.7 Å under the boundary to 3.2 Å over it. The boundary is the height at which Si, below, meets MoSi₂. The energies in sites count from that lowest site at the interface. Every cell is neutral and has one dopant, so in an interior too the dopants form a sheet. Its carriers can pass to the other side, 1 to 2 nm away, so that reference isn't a bulk crystal's at a set Fermi level. The shift is the doped cell's barrier for electrons less the clean cell's, from the electrostatic potential at the deep atoms of each side, so that it includes any band bending in the first 1 to 2 nm. The barrier for holes changes by as much the other way. A barrier lies between the Fermi level and a band edge of bulk Si, and is negative where the Fermi level is in that band. Sb was also tried in place of Mo or as an interstitial, with DFT only where the potential put that near the lowest. Sites that replace different atoms are compared at the chemical potentials that the crystals Si and MoSi₂ set.", "warnings": ["Some of these results are doubtful; see the notes after them."], "dopant_density_in_1e14_per_cm2": 1.12, "segregation_energy_eV": {"from the interior of Si": {"r2SCAN": -0.94, "HSE06": -1.03}, "from the interior of MoSi₂": {"r2SCAN": -2.17, "HSE06": -2.18}}, "electron_barrier_shift_eV": {"r2SCAN": -0.11, "HSE06": -0.1}, "lowest_site_at_the_interface": {"relaxed_in": "r2SCAN", "place": "the first atomic layer of Si", "sort": "in place of Si", "height_over_the_boundary_A": -0.4, "neighbours": "3 Si at 2.54 to 2.75 Å and 1 Mo at 2.78 Å", "replaces_atom": 138}, "partition_energy_eV": {"inside MoSi₂ less inside Si": {"r2SCAN": 1.24, "HSE06": 1.16}}, "barriers_eV": {"r2SCAN": {"clean": {"for electrons": 0.61, "for holes": 0.17}, "doped": {"for electrons": 0.5, "for holes": 0.28}}, "HSE06": {"clean": {"for electrons": 0.82, "for holes": 0.33}, "doped": {"for electrons": 0.72, "for holes": 0.43}}}, "at_a_lower_density_in_r2SCAN": {"dopant_density_in_1e14_per_cm2": 0.56, "segregation_energy_eV": {"from the interior of Si": -0.79, "from the interior of MoSi₂": -2.16}, "electron_barrier_shift_eV": -0.05, "neighbours_at_the_interface": "3 Si at 2.55 to 2.74 Å and 1 Mo at 2.78 Å"}, "sites": [{"relaxed_in": "r2SCAN", "place": "the interior of Si", "sort": "in place of Si", "height_over_the_boundary_A": -13.9, "neighbours": "4 Si at 2.56 to 2.57 Å", "replaces_atom": 64, "counts_as_the_interface": false, "energy_eV": {"r2SCAN": 0.94, "HSE06": 1.03}, "raises_the_upper_ends_levels_against_the_lowers_by_eV": {"r2SCAN": 0.7}}, {"relaxed_in": "r2SCAN", "place": "the seventh atomic layer of Si", "sort": "in place of Si", "height_over_the_boundary_A": -8.4, "neighbours": "4 Si at 2.56 to 2.57 Å", "replaces_atom": 84, "counts_as_the_interface": false, "energy_eV": {"r2SCAN": 0.73}, "raises_the_upper_ends_levels_against_the_lowers_by_eV": {"r2SCAN": 0.67}}, {"relaxed_in": "r2SCAN", "place": "the third atomic layer of Si", "sort": "in place of Si", "height_over_the_boundary_A": -3.0, "neighbours": "4 Si at 2.54 to 2.68 Å", "replaces_atom": 124, "counts_as_the_interface": true, "energy_eV": {"r2SCAN": 0.13, "HSE06": 0.08}, "electron_barrier_shift_eV": {"r2SCAN": -0.28, "HSE06": -0.29}}, {"relaxed_in": "r2SCAN", "place": "the second atomic layer of Si", "sort": "in place of Si", "height_over_the_boundary_A": -1.6, "neighbours": "4 Si at 2.54 to 2.63 Å", "replaces_atom": 119, "counts_as_the_interface": true, "energy_eV": {"r2SCAN": 0.12}, "electron_barrier_shift_eV": {"r2SCAN": -0.15}}, {"relaxed_in": "r2SCAN", "place": "the first atomic layer of Si", "sort": "in place of Si", "height_over_the_boundary_A": -0.4, "neighbours": "3 Si at 2.54 to 2.75 Å and 1 Mo at 2.78 Å", "replaces_atom": 138, "counts_as_the_interface": true, "energy_eV": {"r2SCAN": 0.0, "HSE06": 0.0}, "electron_barrier_shift_eV": {"r2SCAN": -0.11, "HSE06": -0.1}}, {"relaxed_in": "r2SCAN", "place": "the first atomic layer of Si", "sort": "in place of Si", "height_over_the_boundary_A": -0.4, "neighbours": "3 Si at 2.54 to 2.79 Å and 1 Mo at 2.76 Å", "replaces_atom": 144, "counts_as_the_interface": true, "energy_eV": {"r2SCAN": 0.03, "HSE06": 0.09}, "electron_barrier_shift_eV": {"r2SCAN": -0.09, "HSE06": -0.07}}, {"relaxed_in": "r2SCAN", "place": "the interior of MoSi₂", "sort": "in place of Si", "height_over_the_boundary_A": 8.8, "neighbours": "5 Mo at 2.63 to 2.70 Å and 5 Si at 2.64 to 2.75 Å", "replaces_atom": 192, "counts_as_the_interface": false, "energy_eV": {"r2SCAN": 2.17, "HSE06": 2.18}}], "change_in_an_electrons_potential_energy": {"about": "In r²SCAN, with the dopant on that lowest site: the median over the other atoms in slices of 4 Å, against the deep atoms of Si.", "height_over_the_boundary_A": [-29, -26, -22, -18, -14, -10, -6, -2, 2, 5, 10, 14], "eV": [0.0, 0.0, 0.0, 0.0, 0.0, 0.0, 0.0, 0.01, 0.08, 0.09, 0.11, 0.12]}, "structures": {"about": "Cartesian positions in Å, both relaxed in r²SCAN. The doped one has the lowest site at the interface, and began from PET-MAD's relaxed structure. Atoms count from 1.", "cell": [[-7.6993, 0.0, 0.0], [-3.8496, -11.5489, 0.0], [0.0, 0.0, 58.7172]], "boundary_z": 36.64, "held_atoms": [1, 2, 9, 10, 17, 18, 25, 26, 33, 34, 41, 42, 49, 50, 51, 52, 53, 54, 55, 56, 57, 58, 59, 60, 198, 199, 200, 201, 202, 203, 210, 211, 212, 213, 214, 215, 222, 223, 224, 225, 226, 227, 234, 235, 236, 237, 238, 239, 246, 247, 248, 249, 250, 251], "clean": ["Si -3.856 -9.312 7.873", "Si -5.780 -1.961 9.158", "Si -5.780 -0.032 10.518", "Si -3.855 -3.843 11.878", "Si -3.855 -1.918 13.239", "Si -1.930 -5.771 14.599", "Si -1.930 -3.846 15.961", "Si -7.704 -7.695 17.320", "Si -3.856 -5.462 7.873", "Si -9.630 -9.660 9.159", "Si -9.630 -7.731 10.518", "Si -7.705 -11.543 11.878", "Si -7.705 -9.618 13.238", "Si -1.930 -1.921 14.600", "Si -5.779 -11.545 15.961", "Si -7.704 -3.846 17.322", "Si -7.705 -9.312 7.873", "Si -1.931 -1.961 9.158", "Si -1.931 -0.032 10.518", "Si -7.705 -3.843 11.878", "Si -7.705 -1.918 13.239", "Si -5.780 -5.771 14.599", "Si -5.780 -3.846 15.961", "Si -3.855 -7.696 17.321", "Si -7.705 -5.462 7.873", "Si -5.781 -9.660 9.159", "Si -5.780 -7.731 10.518", "Si -3.855 -11.543 11.878", "Si -3.855 -9.618 13.238", "Si -5.780 -1.921 14.600", "Si -9.629 -11.545 15.961", "Si -3.855 -3.846 17.322", "Si -7.705 -1.613 7.873", "Si -5.780 -5.810 9.159", "Si -5.780 -3.881 10.518", "Si -3.855 -7.693 11.878", "Si -3.855 -5.768 13.238", "Si -9.629 -9.621 14.599", "Si -9.630 -7.696 15.960", "Si -7.704 -11.544 17.322", "Si -3.856 -1.613 7.873", "Si -9.630 -5.810 9.159", "Si -1.930 -3.881 10.518", "Si -7.705 -7.693 11.878", "Si -7.705 -5.768 13.238", "Si -5.780 -9.621 14.599", "Si -5.780 -7.696 15.959", "Si -3.854 -11.544 17.322", "H -3.856 -7.839 7.670", "H -3.856 -9.879 6.500", "H -3.855 -6.029 6.500", "H -3.856 -3.989 7.670", "H -7.705 -7.839 7.670", "H -7.705 -9.879 6.500", "H -7.705 -3.989 7.671", "H -7.705 -6.029 6.500", "H -7.705 -0.140 7.669", "H -7.705 -2.180 6.500", "H -3.856 -0.140 7.670", "H -3.856 -2.179 6.500", "Si -7.704 -5.772 18.683", "Si -5.779 -9.619 20.045", "Si -5.778 -7.695 21.409", "Si -3.854 -11.541 22.764", "Si -3.854 -9.621 24.134", "Si -5.785 -1.925 25.479", "Si -5.780 -0.010 26.845", "Si -3.849 -3.821 28.200", "Si -7.704 -1.921 18.682", "Si -5.779 -5.772 20.044", "Si -5.779 -3.847 21.402", "Si -3.854 -7.694 22.774", "Si -3.852 -5.767 24.134", "Si -9.625 -9.623 25.494", "Si -9.617 -7.693 26.849", "Si -3.863 -0.011 28.216", "Si -3.855 -5.772 18.683", "Si -9.629 -9.618 20.045", "Si -9.629 -7.695 21.410", "Si -7.705 -11.545 22.766", "Si -7.702 -9.623 24.131", "Si -1.932 -1.921 25.478", "Si -1.936 -0.008 26.852", "Si -7.713 -3.837 28.231", "Si -3.854 -1.920 18.682", "Si -1.930 -5.773 20.044", "Si -1.930 -3.847 21.402", "Si -7.702 -7.695 22.771", "Si -7.700 -5.766 24.128", "Si -5.780 -9.624 25.497", "Si -5.778 -7.690 26.848", "Si -0.005 -0.020 28.202", "Si -7.704 -9.618 18.683", "Si -1.929 -1.920 20.044", "Si -5.780 -11.544 21.404", "Si -7.704 -3.845 22.762", "Si -7.707 -1.919 24.118", "Si -5.779 -5.762 25.495", "Si -5.787 -3.834 26.859", "Si -3.848 -7.688 28.197", "Si -3.854 -9.619 18.683", "Si -5.779 -1.920 20.044", "Si -9.629 -11.543 21.404", "Si -3.854 -3.849 22.763", "Si -3.858 -1.925 24.121", "Si -1.922 -5.766 25.491", "Si -1.924 -3.835 26.847", "Si -7.695 -7.692 28.221", "Si -3.836 -1.923 29.603", "Si -1.973 -5.756 30.933", "Si -1.922 -3.853 32.334", "Si -7.795 -7.653 33.459", "Si -7.775 -5.882 34.981", "Si -6.288 -8.710 36.560", "Si -7.705 -9.632 29.564", "Si -1.915 -1.905 30.991", "Si -5.693 -11.505 32.349", "Si -7.692 -3.898 33.704", "Si -7.542 -2.010 35.078", "Si -5.976 -6.318 36.410", "Si -7.694 -1.919 29.611", "Si -5.763 -5.743 30.910", "Si -5.752 -3.871 32.350", "Si -4.010 -7.735 33.654", "Si -3.949 -5.806 35.091", "Si -9.625 -8.876 36.279", "Si -3.852 -9.633 29.526", "Si -5.756 -1.939 30.973", "Si -9.564 -11.528 32.285", "Si -3.821 -3.825 33.734", "Si -3.722 -1.792 35.027", "Si -9.705 -6.485 36.242", "Si -3.859 -5.746 29.537", "Si -9.650 -9.627 30.901", "Si -9.777 -7.708 32.252", "Si -7.647 -11.451 33.667", "Si -7.757 -9.443 34.928", "Si -1.781 -1.751 36.389", "Si -7.719 -5.766 29.590", "Si -5.757 -9.648 30.892", "Si -5.836 -7.704 32.189", "Si -7.574 -0.044 33.706", "Si -3.810 -9.670 35.106", "Si -5.587 -1.819 36.459", "Si -7.582 -3.050 38.649", "Mo -10.034 -7.574 38.612", "Si -8.727 -5.231 38.451", "Si -1.766 -1.847 40.937", "Mo -4.283 -6.435 40.936", "Si -3.026 -4.115 40.914", "Si -3.675 -0.670 43.191", "Mo -6.232 -5.285 43.190", "Si -4.949 -2.950 43.187", "Si -3.536 -5.362 38.739", "Mo -6.191 -9.890 38.767", "Si -4.864 -7.569 38.569", "Si -5.599 -4.145 40.949", "Mo -8.162 -8.740 40.895", "Si -6.857 -6.423 40.871", "Si -7.522 -2.990 43.167", "Mo -10.075 -7.588 43.182", "Si -8.795 -5.267 43.167", "Si -3.630 -9.902 38.716", "Mo -2.417 -2.957 38.682", "Si -1.130 -0.745 38.779", "Si -5.584 -8.735 40.898", "Mo -4.311 -1.810 40.958", "Si -6.887 -11.038 40.931", "Si -7.519 -7.608 43.149", "Mo -6.235 -0.658 43.192", "Si -8.792 -9.876 43.158", "Si -7.470 -7.570 38.577", "Mo -6.272 -0.667 38.702", "Si -8.763 -9.938 38.477", "Si -9.408 -6.447 40.850", "Mo -4.311 -11.044 40.942", "Si -3.007 -8.715 40.914", "Si -3.665 -5.300 43.170", "Mo -6.231 -9.895 43.188", "Si -4.942 -7.570 43.176", "Si -3.705 -0.643 38.687", "Mo -6.192 -5.267 38.728", "Si -5.084 -2.856 38.810", "Si -9.449 -11.054 40.876", "Mo -8.165 -4.115 40.942", "Si -6.892 -1.793 40.904", "Si -3.665 -9.913 43.171", "Mo -2.387 -2.968 43.197", "Si -1.095 -0.643 43.184", "Si -4.937 -10.931 36.826", "Si -4.473 -4.067 36.985", "Si -9.444 -11.068 45.432", "Mo -8.157 -4.126 45.445", "Si -6.870 -1.796 45.433", "Si -3.668 -9.914 47.696", "Mo -2.382 -2.969 47.702", "Si -1.094 -0.642 47.696", "Si -5.594 -8.762 49.956", "Mo -4.307 -1.814 49.956", "Si -6.870 -11.035 49.956", "Si -7.518 -7.607 52.217", "Mo -6.231 -0.659 52.217", "Si -8.794 -9.880 52.217", "Si -1.745 -1.833 45.438", "Mo -4.306 -6.435 45.447", "Si -3.021 -4.109 45.437", "Si -3.670 -0.676 47.697", "Mo -6.232 -5.280 47.701", "Si -4.945 -2.953 47.697", "Si -9.443 -11.072 49.956", "Mo -8.156 -4.124 49.956", "Si -6.870 -1.796 49.956", "Si -3.668 -9.917 52.217", "Mo -2.382 -2.969 52.217", "Si -1.095 -0.641 52.217", "Si -9.442 -6.452 45.432", "Mo -4.308 -11.051 45.446", "Si -3.017 -8.724 45.429", "Si -3.669 -5.297 47.697", "Mo -6.232 -9.898 47.702", "Si -4.944 -7.572 47.696", "Si -5.594 -4.143 49.956", "Mo -8.156 -8.744 49.956", "Si -6.870 -6.415 49.956", "Si -7.518 -2.988 52.217", "Mo -10.081 -7.589 52.217", "Si -8.794 -5.261 52.217", "Si -5.596 -4.145 45.436", "Mo -8.155 -8.744 45.442", "Si -6.871 -6.419 45.432", "Si -7.519 -2.987 47.696", "Mo -10.081 -7.589 47.701", "Si -8.794 -5.263 47.695", "Si -1.744 -1.833 49.956", "Mo -4.307 -6.434 49.956", "Si -3.020 -4.106 49.956", "Si -3.668 -0.678 52.217", "Mo -6.231 -5.279 52.217", "Si -4.944 -2.951 52.217", "Si -5.593 -8.759 45.435", "Mo -4.308 -1.815 45.451", "Si -6.869 -11.033 45.438", "Si -7.519 -7.606 47.695", "Mo -6.232 -0.659 47.701", "Si -8.794 -9.881 47.695", "Si -9.443 -6.452 49.956", "Mo -4.307 -11.053 49.956", "Si -3.020 -8.725 49.956", "Si -3.668 -5.297 52.217", "Mo -6.231 -9.899 52.217", "Si -4.944 -7.570 52.217"], "doped": ["Si -3.856 -9.312 7.742", "Si -5.780 -1.961 9.027", "Si -5.783 -0.033 10.388", "Si -3.859 -3.848 11.750", "Si -3.861 -1.924 13.112", "Si -1.937 -5.779 14.474", "Si -1.939 -3.855 15.837", "Si -7.715 -7.707 17.199", "Si -3.856 -5.462 7.742", "Si -9.630 -9.660 9.027", "Si -9.633 -7.732 10.388", "Si -7.709 -11.547 11.750", "Si -7.711 -9.623 13.111", "Si -1.937 -1.929 14.475", "Si -5.789 -11.553 15.837", "Si -7.715 -3.858 17.200", "Si -7.705 -9.312 7.742", "Si -1.931 -1.961 9.027", "Si -1.934 -0.033 10.388", "Si -7.709 -3.848 11.750", "Si -7.711 -1.924 13.112", "Si -5.787 -5.779 14.474", "Si -5.789 -3.855 15.837", "Si -3.865 -7.707 17.200", "Si -7.705 -5.462 7.742", "Si -5.781 -9.660 9.027", "Si -5.783 -7.731 10.388", "Si -3.859 -11.547 11.750", "Si -3.861 -9.623 13.111", "Si -5.787 -1.929 14.475", "Si -9.639 -11.553 15.837", "Si -3.865 -3.858 17.200", "Si -7.705 -1.613 7.741", "Si -5.780 -5.810 9.027", "Si -5.783 -3.882 10.389", "Si -3.859 -7.697 11.750", "Si -3.861 -5.774 13.112", "Si -9.637 -9.628 14.474", "Si -9.639 -7.705 15.837", "Si -7.715 -11.555 17.200", "Si -3.856 -1.613 7.742", "Si -9.630 -5.810 9.027", "Si -1.933 -3.882 10.389", "Si -7.709 -7.697 11.750", "Si -7.711 -5.774 13.112", "Si -5.787 -9.628 14.474", "Si -5.789 -7.705 15.836", "Si -3.865 -11.556 17.200", "H -3.856 -7.839 7.539", "H -3.856 -9.879 6.369", "H -3.855 -6.029 6.369", "H -3.856 -3.989 7.539", "H -7.705 -7.839 7.539", "H -7.705 -9.879 6.369", "H -7.705 -3.989 7.539", "H -7.705 -6.029 6.369", "H -7.705 -0.140 7.538", "H -7.705 -2.180 6.369", "H -3.856 -0.140 7.539", "H -3.856 -2.179 6.369", "Si -7.717 -5.784 18.563", "Si -5.793 -9.634 19.927", "Si -5.794 -7.711 21.292", "Si -3.872 -11.562 22.648", "Si -3.874 -9.642 24.018", "Si -5.805 -1.948 25.372", "Si -5.804 -0.033 26.738", "Si -3.868 -3.850 28.098", "Si -7.716 -1.933 18.561", "Si -5.793 -5.787 19.926", "Si -5.795 -3.862 21.286", "Si -3.871 -7.713 22.659", "Si -3.870 -5.785 24.019", "Si -9.646 -9.651 25.377", "Si -9.640 -7.723 26.729", "Si -3.885 -0.034 28.109", "Si -3.867 -5.784 18.563", "Si -9.642 -9.633 19.927", "Si -9.644 -7.711 21.294", "Si -7.721 -11.566 22.650", "Si -7.721 -9.645 24.015", "Si -1.951 -1.942 25.369", "Si -1.958 -0.030 26.744", "Si -7.736 -3.864 28.127", "Si -3.867 -1.933 18.561", "Si -1.943 -5.788 19.926", "Si -1.946 -3.862 21.285", "Si -7.719 -7.714 22.657", "Si -7.719 -5.784 24.013", "Si -5.800 -9.646 25.383", "Si -5.801 -7.711 26.732", "Si -0.029 -0.042 28.100", "Si -7.717 -9.631 18.563", "Si -1.943 -1.936 19.923", "Si -5.796 -11.562 21.286", "Si -7.721 -3.863 22.646", "Si -7.726 -1.939 24.007", "Si -5.798 -5.780 25.381", "Si -5.808 -3.858 26.754", "Si -3.870 -7.716 28.077", "Si -3.867 -9.632 18.564", "Si -5.792 -1.936 19.924", "Si -9.645 -11.560 21.287", "Si -3.870 -3.866 22.648", "Si -3.877 -1.944 24.010", "Si -1.942 -5.788 25.379", "Si -1.945 -3.858 26.739", "Si -7.721 -7.720 28.102", "Si -3.858 -1.946 29.498", "Si -2.000 -5.795 30.841", "Si -1.966 -3.882 32.237", "Si -7.816 -7.679 33.404", "Si -7.803 -5.901 34.928", "Si -6.294 -8.703 36.543", "Si -7.726 -9.653 29.456", "Si -1.941 -1.932 30.895", "Si -5.708 -11.531 32.255", "Si -7.708 -3.972 33.569", "Si -7.395 -2.053 34.855", "Si -6.006 -6.310 36.372", "Si -7.719 -1.944 29.509", "Si -5.794 -5.809 30.776", "Si -5.791 -3.940 32.192", "Si -4.042 -7.767 33.580", "Si -3.996 -5.857 35.031", "Si -9.632 -8.880 36.229", "Si -3.881 -9.650 29.420", "Si -5.779 -1.964 30.869", "Si -9.579 -11.525 32.156", "Si -3.898 -3.918 33.608", "Si -3.965 -1.843 34.794", "Si -9.742 -6.505 36.184", "Si -3.877 -5.785 29.427", "Si -9.674 -9.626 30.785", "Si -9.798 -7.736 32.184", "Si -7.676 -11.431 33.556", "Si -7.750 -9.456 34.895", "Sb -1.842 -1.872 36.209", "Si -7.756 -5.802 29.476", "Si -5.784 -9.670 30.797", "Si -5.865 -7.737 32.109", "Si -7.568 -0.033 33.600", "Si -3.808 -9.689 35.047", "Si -5.619 -1.838 36.441", "Si -7.570 -3.038 38.677", "Mo -10.030 -7.571 38.590", "Si -8.728 -5.219 38.476", "Si -1.766 -1.847 40.952", "Mo -4.280 -6.428 40.920", "Si -3.025 -4.119 40.911", "Si -3.672 -0.666 43.191", "Mo -6.229 -5.284 43.182", "Si -4.947 -2.948 43.186", "Si -3.533 -5.363 38.701", "Mo -6.182 -9.887 38.745", "Si -4.863 -7.556 38.544", "Si -5.598 -4.143 40.942", "Mo -8.155 -8.736 40.882", "Si -6.855 -6.423 40.860", "Si -7.519 -2.988 43.169", "Mo -10.072 -7.585 43.176", "Si -8.793 -5.265 43.165", "Si -3.599 -9.868 38.731", "Mo -2.408 -2.952 38.708", "Si -1.127 -0.717 38.833", "Si -5.578 -8.730 40.883", "Mo -4.313 -1.803 40.952", "Si -6.882 -11.030 40.925", "Si -7.515 -7.606 43.142", "Mo -6.231 -0.653 43.186", "Si -8.787 -9.870 43.153", "Si -7.471 -7.558 38.537", "Mo -6.277 -0.664 38.677", "Si -8.751 -9.925 38.459", "Si -9.406 -6.446 40.839", "Mo -4.299 -11.036 40.937", "Si -3.000 -8.701 40.916", "Si -3.663 -5.300 43.167", "Mo -6.225 -9.892 43.180", "Si -4.939 -7.565 43.169", "Si -3.703 -0.638 38.702", "Mo -6.199 -5.262 38.717", "Si -5.077 -2.858 38.814", "Si -9.442 -11.046 40.873", "Mo -8.164 -4.113 40.939", "Si -6.888 -1.787 40.905", "Si -3.661 -9.907 43.176", "Mo -2.386 -2.965 43.194", "Si -1.091 -0.637 43.187", "Si -4.835 -10.893 36.860", "Si -4.508 -4.079 36.977", "Si -9.441 -11.066 45.431", "Mo -8.155 -4.124 45.441", "Si -6.868 -1.794 45.433", "Si -3.667 -9.913 47.696", "Mo -2.381 -2.969 47.700", "Si -1.093 -0.640 47.697", "Si -5.594 -8.762 49.956", "Mo -4.307 -1.814 49.956", "Si -6.870 -11.035 49.956", "Si -7.518 -7.607 52.217", "Mo -6.231 -0.659 52.217", "Si -8.794 -9.880 52.217", "Si -1.743 -1.831 45.439", "Mo -4.303 -6.433 45.442", "Si -3.020 -4.108 45.438", "Si -3.669 -0.674 47.697", "Mo -6.231 -5.279 47.699", "Si -4.944 -2.952 47.697", "Si -9.443 -11.072 49.956", "Mo -8.156 -4.124 49.956", "Si -6.870 -1.796 49.956", "Si -3.668 -9.917 52.217", "Mo -2.382 -2.969 52.217", "Si -1.095 -0.641 52.217", "Si -9.440 -6.450 45.431", "Mo -4.305 -11.048 45.443", "Si -3.014 -8.720 45.428", "Si -3.668 -5.297 47.697", "Mo -6.230 -9.896 47.699", "Si -4.943 -7.570 47.696", "Si -5.594 -4.143 49.956", "Mo -8.156 -8.744 49.956", "Si -6.870 -6.415 49.956", "Si -7.518 -2.988 52.217", "Mo -10.081 -7.589 52.217", "Si -8.794 -5.260 52.217", "Si -5.594 -4.144 45.434", "Mo -8.153 -8.741 45.438", "Si -6.869 -6.418 45.429", "Si -7.518 -2.986 47.695", "Mo -10.079 -7.588 47.699", "Si -8.793 -5.261 47.695", "Si -1.744 -1.833 49.956", "Mo -4.307 -6.434 49.956", "Si -3.020 -4.106 49.956", "Si -3.668 -0.678 52.217", "Mo -6.231 -5.279 52.217", "Si -4.944 -2.951 52.217", "Si -5.590 -8.756 45.433", "Mo -4.306 -1.812 45.448", "Si -6.866 -11.029 45.436", "Si -7.517 -7.605 47.694", "Mo -6.231 -0.657 47.699", "Si -8.792 -9.879 47.694", "Si -9.443 -6.452 49.956", "Mo -4.307 -11.053 49.956", "Si -3.020 -8.725 49.956", "Si -3.668 -5.297 52.217", "Mo -6.231 -9.898 52.217", "Si -4.944 -7.570 52.217"]}, "notes_on_the_results": {"warnings": ["In r²SCAN a site about halfway to the interior of Si differs from the like site there by −0.21 eV, so that reference depends on its depth or its neighbours."]}, "run_times": ["r²SCAN relaxation in our DFT code, 29 runs (251 to 252 atoms): 318 to 785 s each on 16 vCPUs (AMD EPYC).", "search of the dopant's sites with the learned potential PET-MAD (251 atoms): 1,219 s on 16 vCPUs (AMD EPYC).", "r²SCAN single point in our DFT code, 16 runs (2 to 251 atoms): 3 to 495 s each on 16 vCPUs (AMD EPYC).", "r²SCAN single point in our DFT code, 12 runs (251 to 502 atoms): 242 to 729 s each on 32 vCPUs (AMD EPYC).", "HSE06 single point in our DFT code, 12 runs (251 atoms): 140 to 519 s each on 32 vCPUs (AMD EPYC).", "r²SCAN relaxation in our DFT code, 4 runs (502 atoms): 795 to 1,235 s each on 32 vCPUs (AMD EPYC).", "r²SCAN band edges of a bulk crystal in our DFT code, 2 runs (2 atoms): 5 s each on 16 vCPUs (AMD EPYC).", "HSE06 band edges of a bulk crystal in our DFT code (2 atoms): 7 s on 16 vCPUs (AMD EPYC)."]}